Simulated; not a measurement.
{"formula": "Zn2GeSiN4", "space_group": "I-4", "property": "Raman spectrum", "method": {"name": "harmonic modes at Γ, from force constants, Born charges and Raman tensors by perturbation theory in r²SCAN, with Placzek's formula for a powder's areas at 532 nm and 300 K, off resonance", "program": "The DFT code, with our own scripts for the modes, their symmetries and their areas", "known_error": "In our tests on 40 insulators, half of 110 measured Raman lines were met within 1.4%, and nine in ten within 7%; the line of largest area was the one that is measured strongest in 8 of 10 crystals (whose spectra we took from memory), and no efficiency was set against a measured one."}, "notes": ["Strongest means of largest area. Widths aren't calculated, and a narrow line may stand taller.", "Only a few kinds of bond are examined in naming a mode's motion, so it may also stretch others.", "The remaining notes are on the crystal's structure and ground state.", "The gap in r²SCAN is typically 20 to 30% too narrow, by our tests."], "caution": "Some of these results are doubtful; see the notes after them.", "structure": {"cell": {"a": 4.496, "c": 8.515}, "sites": [["Zn", "2a", 0, 0, 0], ["Zn", "2c", 0, 0.5, 0.25], ["Ge", "2b", 0, 0, 0.5], ["Si", "2d", 0, 0.5, 0.75], ["N", "8g", 0.2059, 0.2607, 0.6299]], "relaxed_in": "r²SCAN", "starting_structure": "a calculated one from the Open Quantum Materials Database"}, "values": {"lines_allowed_by_symmetry": 15, "strongest_line_cm-1": 635, "strongest_line_percent_of_area": 63, "strongest_line_efficiency_1e-9_per_cm_per_sr": 140, "total_efficiency_1e-9_per_cm_per_sr": 220, "lines": [{"frequency_cm-1": 178, "symmetry": "E", "area_percent_of_strongest": 3, "kinetic_energy_and_motion": "Zn 90%"}, {"frequency_cm-1": 181, "symmetry": "B", "area_percent_of_strongest": 1, "kinetic_energy_and_motion": "Zn 89%"}, {"frequency_cm-1": 202, "symmetry": "B", "area_percent_of_strongest": "<1", "kinetic_energy_and_motion": "Zn 57%, Ge 26%"}, {"frequency_cm-1": 249, "symmetry": "E", "area_percent_of_strongest": 4, "kinetic_energy_and_motion": "Zn 49%, Ge 40%"}, {"frequency_cm-1": 387, "symmetry": "E", "area_percent_of_strongest": "<1", "kinetic_energy_and_motion": "Si 37%, N 30%, Ge 22%"}, {"frequency_cm-1": 442, "symmetry": "B", "area_percent_of_strongest": "<1", "kinetic_energy_and_motion": "N 40%, Ge 33%, Si 20%"}, {"frequency_cm-1": 495, "symmetry": "E", "area_percent_of_strongest": 3, "kinetic_energy_and_motion": "N 89%"}, {"frequency_cm-1": 560, "symmetry": "B", "area_percent_of_strongest": 1, "kinetic_energy_and_motion": "N 61%, Si 37%"}, {"frequency_cm-1": 582, "symmetry": "A", "area_percent_of_strongest": 2, "kinetic_energy_and_motion": "N 100%"}, {"frequency_cm-1": 635, "symmetry": "A", "area_percent_of_strongest": 100, "kinetic_energy_and_motion": "N 100%"}, {"frequency_cm-1": 647, "symmetry": "E", "area_percent_of_strongest": 11, "kinetic_energy_and_motion": "N 71%, Si 21%; stretches Ge–N"}, {"frequency_cm-1": 689, "symmetry": "B", "area_percent_of_strongest": 8, "kinetic_energy_and_motion": "N 93%; stretches Ge–N"}, {"frequency_cm-1": 819, "symmetry": "E", "area_percent_of_strongest": 5, "kinetic_energy_and_motion": "N 78%, Si 21%; stretches Si–N"}, {"frequency_cm-1": 833, "symmetry": "B", "area_percent_of_strongest": 1, "kinetic_energy_and_motion": "N 78%, Si 21%; stretches Si–N"}, {"frequency_cm-1": 835, "symmetry": "A", "area_percent_of_strongest": 17, "kinetic_energy_and_motion": "N 100%; stretches Si–N and Ge–N"}], "optical_modes_by_where_symmetry_allows_them": {"Raman": "3A", "Raman and infrared": "6B + 6E"}, "mean_electronic_permittivity": 5.17}, "ground_state": {"method": "r²SCAN", "program": "dft", "energy_above_hull_meV_per_atom": 9, "magnetic_order": "none"}, "notes_on_the_results": {"notes": ["In the vibration at 635 cm⁻¹, with the largest move of an atom taken as 0.1 Å, the first-order changes of length include +0.04 Å for Si–N (1.75 Å long), +0.07 Å for Ge–N (1.86 Å long) and −0.07 to −0.06 Å for Zn–N (2.03 to 2.04 Å long).", "With a least direct gap of only 3.02 eV in r²SCAN, the Raman strengths are rough, and in our test a gap of 1.2 eV gave ZnO the wrong strongest line. They grow fast as a gap narrows, so any error in the gap shows in them, and a laser of 2.33 eV that is near the real gap, or above it, gives other strengths, by resonance.", "Polar modes are given at their transverse frequencies, with only the Raman area that is scattered within about 15 cm⁻¹ of those. Their longitudinal and oblique waves scatter at other frequencies, up to 936 cm⁻¹, and are left out of the lines, the total and the shares.", "A separate calculation of its harmonic spectrum, by frozen waves, found no imaginary mode at its own wavevectors."]}, "run_times": {"this_property": ["r²SCAN DFPT Γ-point phonons, permittivity and Born charges with their ground state (8 atoms, 5×5×5 k-mesh, further k-points of its own for the field's response): 21 s on 16 vCPUs (Intel Xeon).", "r²SCAN DFPT Raman tensors and χ⁽²⁾ with their ground state (8 atoms, 4×4×4 k-mesh, 8×8×8 k-mesh for the density and further k-points of its own for the field's response): 58 s on 16 vCPUs (Intel Xeon).", "Together these used 21 vCPU-minutes."]}}